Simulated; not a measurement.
{"formula": "ZnBeS2", "space_group": "P-4m2", "property": "band gap under pressure", "method": {"name": "r²SCAN, from cells of slightly less and more volume with the shape and atoms relaxed, at 0 K", "program": "dft", "known_error": "In our tests of r²SCAN on nine mostly stiff crystals without moments, the gap's dE/d ln V was on average 1.0 eV from the measured one and its dE/dP 7 meV per GPa, though a soft crystal's error per GPa can be many times that."}, "notes": ["The remaining notes are on the crystal's structure and ground state.", "The gap in r²SCAN is typically 20 to 30% too narrow, by our tests."], "structure": {"cell": {"a": 3.608, "c": 5.189}, "sites": [["Zn", "1a", 0, 0, 0], ["Be", "1c", 0.5, 0.5, 0.5], ["S", "2g", 0, 0.5, 0.2772]], "relaxed_in": "r²SCAN", "starting_structure": "a calculated one from the Open Quantum Materials Database"}, "values": {"gap_slope_with_pressure_meV_per_GPa": -28.7, "gap_slope_with_log_volume_eV": 2.51, "least_direct_gap_slope_with_log_volume_eV": 1.63, "hydrostatic_bulk_modulus_GPa": 87.4}, "ground_state": {"method": "r²SCAN", "program": "dft", "energy_above_hull_meV_per_atom": 32, "band_gap_eV": 3.52, "magnetic_order": "none"}, "notes_on_the_results": {"notes": ["With 2% less and more volume (steps of 0.02 in ln V), and the shape and atoms relaxed, the pressure changes by +1.82 and −1.68 GPa, which is a bulk modulus of 87.4 GPa. Each 1% of volume changes a by 0.35% and c by 0.30%.", "The r²SCAN gap changes by −51 meV when squeezed and by +49 meV when stretched, so dE/d ln V is 2.51 eV and dE/dP is −28.7 meV per GPa.", "The least direct gap changes by −33 meV when squeezed and by +32 meV when stretched, so its dE/d ln V is 1.63 eV and its dE/dP is −18.7 meV per GPa."]}, "run_times": {"this_property": ["r²SCAN relaxation in a fixed cell, 5 runs (4 atoms, 500 k-points): from 9 s (1 step) to 14 s (2 steps) on 4 vCPUs (Intel Xeon), summing to 57 s.", "r²SCAN single point with band energies, 3 runs (4 atoms, 150 k-points, bands at 39 k-points): 7 s each on 4 vCPUs (Intel Xeon), summing to 21 s.", "Together these used 5.2 vCPU-minutes."]}}